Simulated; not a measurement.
{"formula": "HgP2", "space_group": "P4_32_12", "property": "point defect", "of": {"defect": "As on P's site", "site": ["P", "8b", 0.0181, 0.0192, 0.6257]}, "method": {"name": "HSE06 supercell at one k-point, with the atoms held where r²SCAN left them after a search in PBEsol, and corrected for its size", "program": "VASP 6.6.1, with our DFT code for the band gap and the permittivities, and pydefect 0.10.1 for the correction"}, "notes": ["An electron that might trap itself beside it wasn't sought. Only the nearest neighbours are listed, so longer bonds may be left out.", "The remaining notes are on the crystal's structure and ground state.", "The gap in r²SCAN is typically 20 to 30% too narrow, by our tests."], "caution": "Some of these results are doubtful; see the notes after them.", "values": {"host_band_gap_eV": 1.82, "stable_charges": [0], "transition_levels": []}, "structure": {"cell": {"a": 5.291, "c": 19.747}, "sites": [["Hg", "8b", 0.1294, 0.3486, 0.2047], ["P", "8b", 0.0181, 0.0192, 0.6257], ["P", "8b", 0.1892, 0.708, 0.4343]], "relaxed_in": "r²SCAN", "starting_structure": "a guess, made by putting other elements into another crystal's structure, and relaxing or resizing it with learned potentials"}, "ground_state": {"method": "r²SCAN", "program": "our DFT code", "energy_above_hull_meV_per_atom": 0, "magnetic_order": "none"}, "notes_on_the_results": {"notes": ["Charges from +2 to −2 were calculated, in a supercell of 96 atoms whose images lie 10.6 Å apart. There, at one mean-value k-point, away from Γ, VASP relaxed 18 defect structures with PBEsol, and then, with r²SCAN, the best at each charge that the defect held. A relaxation stops, often at its first step in the second functional, once it is predicted to gain under 4 meV more in the first or 8 meV in the second, and that gain is counted. One that runs out of steps may have up to 50 meV left. The size correction (after Kumagai and Oba) uses a static permittivity of 15.4 to 15.8 by axis. Of two sites it is on the one that is lowest at a charge of 0, by 0.02 eV in PBEsol. Its other charges were started only there, and on another site its levels may differ.", "VASP then ran HSE06 on two of the defect's structures and on the perfect cell, with the atoms held. Those are the states that were stable in r²SCAN or might become so, and the hybrid hasn't tested any other charge. The valence-band top is the perfect cell's highest level, moved by r²SCAN's step from its k-point to the true top, and the gap of 1.8 eV is HSE06's by our DFT code. These values leave out spin–orbit coupling, which hardly changes the ground state's gap.", "The defect is neutral at every Fermi level, with no level found in the gap. No positive state was found to be stable in the gap (though the crossing (+2/0) lies only 0.19 eV inside the valence band). No negative state was found to be stable in the gap.", "Counting from the valence-band top, the study from r²SCAN's energies, in the same gap, has no level in the gap.", "At a charge of 0, it has 2 P at 2.28 to 2.32 Å and 2 Hg at 2.70 Å, where P had 2 P at 2.17 to 2.21 Å and 2 Hg at 2.61 Å.", "Another form of this crystal is 3 meV per atom lower, so this one may be unstable to a distortion that this supercell can't hold."], "on_the_method": {"known_error": "This sort of defect wasn't checked systematically, but donors' levels deeper than 0.1 eV were 0.3 eV from measured ones on average, and anion vacancies' 0.5 eV."}}, "run_times": {"this_property": ["Our DFT code, r²SCAN single point (24 atoms, 18 k-points): 10 s on 4 vCPUs (AMD EPYC).", "Our DFT code, HSE06 single point with band energies (24 atoms, 36 k-points, bands at 2 k-points): 2.8 min on 32 vCPUs (Intel Xeon).", "Our DFT code, r²SCAN single point with band energies (24 atoms, 36 k-points, bands at 4 k-points): 19 s on 4 vCPUs (AMD EPYC).", "Our DFT code, r²SCAN DFPT Γ-point phonons, permittivity and Born charges with their ground state (24 atoms, 50 k-points, further k-points of its own for the field's response): 3.1 min on 16 vCPUs (AMD EPYC).", "pydefect, finite-size charge corrections, 15 runs: 2 to 4 s each on 4 vCPUs, summing to 38 s.", "Its runs, timed or not, include those on the perfect crystal, and the semilocal search for the defect's structures."]}}